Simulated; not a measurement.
{"formula": "GaAsSeS3", "space_group": "P1", "property": "relaxed structure and formation energy", "method": {"name": "r²SCAN+rVV10", "program": "dft"}, "notes": ["A learned potential took the relaxation's first steps, and DFT finished it. No distortion of lower symmetry was looked for, except any that an order of spins or orbitals brings, so the crystal may be unstable against one.", "The hull is built from a list of measured and predicted phases of these elements, in the same method. Most of those were relaxed by a learned potential and then loosely by DFT, which in a few left the potential's cell as it was.", "A label such as S1 counts that element's sites, in the structure's order.", "Our list of phases has no other structure of this formula, so none was compared.", "The gap in r²SCAN+rVV10 is typically 20 to 30% too narrow, by our tests."], "structure": {"cell": {"a": 5.546, "b": 5.633, "c": 6.05, "alpha": 116.63, "beta": 117.24, "gamma": 90.12}, "sites": [["Ga", "1a", 0, 0, 0], ["As", "1a", 0.2551, 0.761, 0.5051], ["Se", "1a", 0.8611, 0.3949, 0.2396], ["S", "1a", 0.1485, 0.1177, 0.7575], ["S", "1a", 0.3689, 0.8701, 0.2549], ["S", "1a", 0.6107, 0.645, 0.7554]], "relaxed_in": "r²SCAN+rVV10", "before_relaxation": {"source": "a calculated one from the Open Quantum Materials Database", "space_group": "P1", "cell": {"a": 5.75, "b": 5.873, "c": 6.109, "alpha": 117.34, "beta": 117.99, "gamma": 90.04}, "sites": [["Ga", "1a", 0, 0, 0], ["As", "1a", 0.2547, 0.7592, 0.5036], ["Se", "1a", 0.8706, 0.3925, 0.2391], ["S", "1a", 0.1486, 0.106, 0.7569], ["S", "1a", 0.3561, 0.8641, 0.2486], ["S", "1a", 0.6133, 0.6557, 0.7563]]}}, "values": {"formation_energy_eV_per_atom": -0.325, "energy_above_hull_meV_per_atom": 87, "cohesive_energy_eV_per_atom": 3.33, "band_gap_eV": 1.57, "gap_is_direct": false, "least_direct_gap_eV": 1.96, "density_g_per_cm3": 3.66, "volume_Å3_per_atom": 24.17, "magnetic_order": "none", "dimensions_of_bonding": 3, "is_polar": true, "nearest_neighbours_Å": {"As–S": 2.18, "Ga–S": 2.29, "As–Se": 2.33}, "neighbours": {"Ga": "3 S at 2.29 Å and 1 Se at 2.40 Å [GaS₃Se tetrahedron, angles 103 to 121°]", "As": "3 S (2 at 2.18 and 1 at 2.19 Å) and 1 Se at 2.33 Å [AsS₃Se tetrahedron, angles 105 to 116°]", "Se": "1 As at 2.33 Å and 1 Ga at 2.40 Å (As–Se–Ga 104°)", "S1": "1 As at 2.19 Å and 1 Ga at 2.29 Å (As–S–Ga 107°)", "S2": "1 As at 2.18 Å and 1 Ga at 2.29 Å (As–S–Ga 107°)", "S3": "1 As at 2.18 Å and 1 Ga at 2.29 Å (As–S–Ga 107°)"}, "lowest_mixture_of_other_formulas": [{"formula": "As2S3", "space_group": "P2_1/c", "share_of_atoms": 0.417, "formation_energy_eV_per_atom": -0.172, "structure_is_from": "the Materials Project"}, {"formula": "Ga2S3", "space_group": "Cc", "share_of_atoms": 0.417, "formation_energy_eV_per_atom": -0.816, "structure_is_from": "the Materials Project"}, {"formula": "Se", "share_of_atoms": 0.167}], "energy_above_that_mixture_meV_per_atom": 87}, "notes_on_the_results": {"notes": ["Through its 1 Se and 3 S, Ga shares corners with 4 As. Through its 1 Se and 3 S, As shares corners with 4 Ga.", "The formation energy is relative to α-Ga, grey As, trigonal Se and orthorhombic S₈.", "No moments survive from a start with parallel spins.", "The band gap is indirect, from the zone-boundary point k = (0.5, −0.5, 0) to the zone-boundary point k = (0, 0, 0.5). The least direct gap lies at the zone-boundary point k = (0, 0, 0.5). Here k is in the reciprocal axes of the conventional cell."], "on_the_method": {"known_error": "On compounds with a large volume per atom in our tests, it missed measured formation enthalpies by 0.06 eV per atom and volumes by 1.7% on average. Its competing phases and elements may have used any of our builds. Put on one zero, their energies agreed within 0.13 meV per atom in nine of ten, but about one magnetic run in fifty ended in another state."}}, "run_times": {"relaxation_and_ground_state": ["The learned potential PET-MAD, first guess at the structure, which DFT may not use (6 atoms): 13 s on 4 vCPUs (Intel Xeon).", "r²SCAN+rVV10 single point (6 atoms, 4×4×4 k-mesh, spin-polarised): 18 s on 4 vCPUs (AMD EPYC).", "r²SCAN+rVV10 single point (6 atoms, 294 k-points): 10 s on 16 vCPUs (AMD EPYC).", "r²SCAN+rVV10 relaxation (6 atoms, 4×4×4 k-mesh, 8 steps): 12 s on 16 vCPUs (AMD EPYC).", "r²SCAN+rVV10 single point with band energies (6 atoms, 4×4×4 k-mesh, bands at 251 k-points): 10 s on 16 vCPUs (AMD EPYC).", "r²SCAN+rVV10 single point with band energies (6 atoms, 4×4×4 k-mesh, bands at 30 k-points): 12 s on 4 vCPUs (AMD EPYC).", "Together these used 11 vCPU-minutes."]}}